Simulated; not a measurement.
{"formula": "InNbO4", "space_group": "P2/c", "property": "point defect", "of": {"defect": "V on Nb's site"}, "method": {"name": "HSE06 supercell at one k-point, with the atoms relaxed from where r²SCAN left them after a search in PBEsol, and corrected for its size, with r²SCAN's changes of energy in a larger supercell of 240 atoms", "program": "VASP 6.6.1, with our DFT code for the band gap and the permittivities, and pydefect 0.10.1 for the correction", "known_error": "Twelve levels of V to Ni in five semiconductors, none an oxide or halide, lay 0.2 eV too near the valence band on average and up to 0.75; those tests had no larger supercell and no relaxation in the hybrid."}, "notes": ["Charges from +4 to −2 were calculated, in a supercell of 96 atoms whose images lie 11.3 Å apart. There, at one mean-value k-point, away from Γ, VASP relaxed 56 defect structures with PBEsol, and then, with r²SCAN, the best at each charge that the defect held. A relaxation stops, often at its first step in the second functional, once it is predicted to gain under 4 meV more in the first or 8 meV in the second, and that gain is counted. One that runs out of steps may have up to 50 meV left. The size correction (after Kumagai and Oba) uses a static permittivity of 16 to 26 by axis.", "Where V has a partly filled d or f shell, its levels are less sure, since its starting structures and spins come from semilocal functionals, and a hybrid too can misplace such a shell.", "An electron that might trap itself beside it wasn't sought. This V has no valence electron left to give once the defect's charge is 0, so at +2 and +4 the further holes are on the host's atoms. Only the nearest neighbours are listed, so longer bonds may be left out.", "The remaining notes are on the crystal's structure and ground state.", "In a wide-gap oxide of Ti, V, Nb, Ta, Mo or W, the gap in r²SCAN is typically 0 to 15% below the measured edge of absorption, by our tests."], "structure": {"cell": {"a": 4.858, "b": 5.798, "c": 5.153, "beta": 91.02}, "sites": [["In", "2e", 0, 0.1811, 0.25], ["Nb", "2f", 0.5, 0.6782, 0.25], ["O", "4g", 0.2403, 0.1188, 0.5985], ["O", "4g", 0.2851, 0.3974, 0.0615]], "relaxed_in": "r²SCAN", "starting_structure": "a measured one from the Crystallography Open Database"}, "values": {"host_band_gap_eV": 4.87, "stable_charges": [4, 2, 0, -1, -2], "transition_levels": [{"charges": "+4/+2", "above_valence_band_eV": 0.62, "below_conduction_band_eV": 4.26}, {"charges": "+2/0", "above_valence_band_eV": 1.08, "below_conduction_band_eV": 3.8}, {"charges": "0/-1", "above_valence_band_eV": 2.88, "below_conduction_band_eV": 2.0}, {"charges": "-1/-2", "above_valence_band_eV": 3.72, "below_conduction_band_eV": 1.15}], "capture_of_a_carrier": {"charge_before": -1, "captures": "hole", "zero_phonon_line_eV": 2.88, "relaxation_energy_eV": 0.96, "mean_phonon_energy_meV": 78, "huang_rhys_factor": 12.3, "classical_barrier_to_nonradiative_capture_eV": 0.96, "emission_peak_if_radiative_eV": 1.92, "emission_width_at_300_K_eV": 0.68}}, "ground_state": {"method": "r²SCAN", "program": "our DFT code", "energy_above_hull_meV_per_atom": 0, "magnetic_order": "none"}, "notes_on_the_results": {"notes": ["VASP then relaxed the perfect cell and eight of the defect's structures in HSE06, on the same lattice. The perfect cell's atoms moved by up to 0.02 Å, which gained 0.12 eV, and the defect's structures were given the same moves beforehand. The valence-band top is the perfect cell's highest level, moved by r²SCAN's step from its k-point to the true top. The gap of 4.87 eV is HSE06's by our DFT code on r²SCAN's structure, plus the 0.07 eV by which relaxing widened it at the cell's k-point.", "With r²SCAN, VASP also relaxed the states that are stable or nearly so in a larger supercell, of 240 atoms whose images lie 15.5 Å apart, and corrected them likewise. That changed their energies by −0.12 eV at +4, −0.07 eV at +3, −0.04 eV at +2, −0.01 eV at +1, −0.02 eV at 0, −0.02 eV at −1 and −0.02 eV at −2. HSE06 wasn't run in that cell, and its energies at those charges are given the same changes.", "As the Fermi level rises through the gap, the defect's charge goes from +4 to +2, then 0, then −1, then −2. (+4/+2) lies 0.62 eV above the valence-band top and 4.26 eV below the conduction-band bottom. It takes more than one electron at once (negative U), and there the charge +3 lies 0.12 eV higher. (+2/0) lies 1.08 eV above the valence-band top and 3.80 eV below the conduction-band bottom. It takes more than one electron at once (negative U), and there the charge +1 lies 0.30 eV higher. (0/−1) lies 2.88 eV above the valence-band top and 2.00 eV below the conduction-band bottom. (−1/−2) lies 3.72 eV above the valence-band top and 1.15 eV below the conduction-band bottom.", "Counting from the valence-band top, the study from r²SCAN's energies, in HSE06's gap of 4.80 eV on r²SCAN's structure, has (+4/+3) at 0.50 eV; (+3/+2) at 0.54 eV; (+2/0) at 0.92 eV; (0/−1) at 3.35 eV; (−1/−2) at 4.13 eV.", "At a charge of 0, it has 6 O at 1.72 to 2.14 Å, where Nb had 6 O at 1.87 to 2.15 Å. At a charge of −1, with one unpaired electron and 91% of the atoms' spin on one V, it has 6 O at 1.83 to 2.13 Å, where Nb had 6 O at 1.87 to 2.15 Å. At a charge of −2, with two unpaired electrons and 94% of the atoms' spin on one V, it has 6 O at 1.93 to 2.12 Å, where Nb had 6 O at 1.87 to 2.15 Å. At a charge of +2, it has 6 O at 1.66 to 2.25 Å, where Nb had 6 O at 1.87 to 2.15 Å, and lies 0.4 Å off the site, and one O atom has moved 1.2 Å off its site, and two O have formed a bond of 1.44 Å. At a charge of +4, it has 5 O at 1.70 to 2.04 Å, where Nb had 6 O at 1.87 to 2.15 Å (of which 1 O is now 2.39 Å away), and lies 0.6 Å off the site, and one O atom has moved 1.6 Å off its site, and two O have formed a bond of 1.42 Å.", "The defect's own relaxation in HSE06 gained 0.10 eV at +4, 0.08 eV at +3, 0.04 eV at +2, 0.03 eV at +1, 0.03 eV at 0, 0.01 eV at −1 and 0.04 eV at −2.", "At a charge of −1 the defect can capture a hole from the valence-band top, which frees 2.88 eV. The atoms then move, by 1.8 amu^½ Å in mass-weighted distance, and give 0.96 eV to phonons, so the emission peaks at 1.92 eV. Of that relaxation, 0.30 eV is the correction for the cell's size, mostly for the ions' polarisation beyond it. The motion and its forces are only those within the cell. By the forces that set off that motion, the phonons' mean energy is 78 meV, and so the Huang–Rhys factor is 12. That makes the band 0.64 eV wide at half its height in the cold, and 0.68 eV at 300 K. The two states' parabolas cross 0.96 eV up, which is the classical barrier to capture without light. Any error in HSE06's gap passes into these energies. Stiff modes rule the phonons' mean energy, so the Huang–Rhys factor is a lower bound. This isn't the light of a transition within V's own d or f shells, which wasn't calculated. In our one test, HSE06 put the emission of C in GaN 0.6 eV too low.", "In the study in r²SCAN, but for the move of the valence-band top to HSE06's, the last hole at a charge of +4 and +2 is bound hardly more deeply, if at all, than one that traps itself in the perfect crystal, which gains 0.57 eV with its self-interaction avoided. So it may belong or pass to the host, and those charges may not be stable. In such a compound of Nb, HSE06's gap may be too wide as well as too narrow, and the levels' depths err with it."]}, "run_times": {"this_property": ["Our DFT code, r²SCAN single point (12 atoms, 72 k-points): 4 s on 4 vCPUs (AMD EPYC 9R45).", "Our DFT code, HSE06 single point with band energies (12 atoms, 36 k-points, bands at 12 k-points): 70 s on 16 vCPUs (AMD EPYC).", "Our DFT code, r²SCAN single point with band energies (12 atoms, 128 k-points, bands at 4 k-points): 10 s on 4 vCPUs (AMD EPYC).", "Our DFT code, r²SCAN DFPT Γ-point phonons, permittivity and Born charges with their ground state (12 atoms, 72 k-points, further k-points of its own for the field's response): 79 s on 4 vCPUs (Intel Xeon Platinum 8375C).", "pydefect, finite-size charge corrections, 78 runs: 2 to 8 s each on 4 vCPUs, summing to 3.7 min.", "Its runs, timed or not, include those on the perfect crystal, and the semilocal search for the defect's structures."]}}